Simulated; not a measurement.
{"formula": "Y2Ni2Ge", "space_group": "C2/c", "property": "optical response and colour of a metal", "method": {"name": "r²SCAN", "program": "dft", "known_error": "In our tests on 21 metals, its reflectance near 633 nm missed the measured one by 4 percentage points in the median, but by 19 to 28 in copper, TiN and AuAl₂, and in an earlier test by 38 in VN."}, "notes": ["The spectrum is that of independent particles, without local fields or spin–orbit coupling. The free electrons' damping isn't calculated, but taken as 0.1 eV. The transitions between bands are smeared by 0.1 eV, and their lifetimes, which would smooth peaks and dips, are left out.", "A reflectance is a flat surface's at normal incidence, and the colour is that of its mirror reflection in daylight. They and ε are means over polarisations. The film is free-standing and has that mean ε, and the sunlight is AM1.5G. The sphere is far smaller than the wavelength, and a value for a range is a mean over photon energy.", "The lowest plasmon is taken as the first energy at which ε₁ rises through zero with an ε₂ under 2, or under 5 if that zero is sharp. The strongest peak of energy loss can lie far higher. Over 8 eV ε₁ often grazes zero, so the plasmon can be many eV wide, and another zero could have counted. Its energy hasn't been tested against measurement."], "structure": {"cell": {"a": 9.166, "b": 5.336, "c": 7.631, "beta": 103.68}, "sites": [["Y", "8f", 0.15, 0.1411, 0.1509], ["Ni", "8f", 0.1338, 0.3661, 0.4984], ["Ge", "4e", 0, 0.6464, 0.25]], "relaxed_in": "r²SCAN", "starting_structure": "a calculated one from the Alexandria database"}, "values": {"unscreened_plasma_energy_of_free_electrons_eV": 2.31, "least_unscreened_plasma_energy_over_polarisations_eV": 2.12, "polarisation_of_plasmon_and_onset": "in the direction in which the crystal conducts best", "lowest_plasmon_eV": 14.54, "interband_onset_eV": null, "reflectance_percent": {"450 nm": 49, "550 nm": 49, "633 nm": 54, "650 nm": 55}, "permittivity_at_633_nm": {"ε1": -1.6, "ε2": 18}, "interband_ε2": {"0.5 eV": 73, "0.75 eV": 46, "1 eV": 33, "1.25 eV": 26, "1.5 eV": 24, "2 eV": 18, "3 eV": 11, "5 eV": 7.5}, "plasmonic_quality_−ε1/ε2_at_633_nm": 0.09, "colour_CIELAB": {"L*": 76, "a*": 3, "b*": 2, "C*": 3}, "sunlight_absorbed_by_an_opaque_piece_percent": 44, "daylight_through_a_10_nm_film_percent": 28, "width_of_hyperbolic_range_eV": 0.0, "absorption_of_a_small_sphere_in_water_um2_per_um3": {"400 to 700 nm": 18, "700 to 1350 nm": 5.4}, "mean_interband_ε2_from_800_to_2500_nm": 38}, "ground_state": {"method": "r²SCAN", "program": "dft", "energy_above_hull_meV_per_atom": 56, "magnetic_order": "none"}, "notes_on_the_results": {"notes": ["The free electrons' plasma energy is 2.31 eV (2.5 perpendicular to the ab plane, 2.3 along b and 2.1 along a). The plasmon is given for light polarised in the direction in which the crystal conducts best. That polarisation's ε₁ first rises through zero at 2.68 eV, but with an ε₂ of 10 that is too damped to count as a plasmon. The lowest zero that is sharp, or has little loss, is the plasmon at 14.54 eV.", "For light polarised in the direction in which the crystal conducts best, the ε₂ of the transitions between bands is already over 1 at 0.3 eV, the lowest energy that is looked at, so no onset is given. A clear window, in which it stays under 1 just above the plasmon, is looked for only where the plasmon lies under 5 eV.", "At 633 nm, by axis, ε is −4.6 + 15i at 17° from c, −1.2 + 23i at 30° from a and 1.0 + 18i along b. Depending on the polarisation, the reflectance runs from 51 to 58%, a contrast of 6 points by the unrounded values.", "The absorption of a small sphere of it in water has no strong, clear peak between 0.5 and 5 eV, but rises to 63 μm² per μm³ by 5 eV. The sphere's plasmon needs ε₁ near −3.5 and a small ε₂.", "From 0.43 eV to 2.51 eV, ε₁ is negative for one polarisation and positive for another, and that is the widest of several such stretches. But to count as hyperbolic it has to be larger in size than ε₂ in both, and no such range is 0.05 eV wide. Within that stretch it comes nearest at 1.36 eV, where ε is −11 + 22i at 5° from c and 12 + 26i nearly perpendicular to the bc plane."]}, "run_times": {"this_property": ["r²SCAN single point with independent-particle optics (10 atoms, 320 k-points, 80-point k-mesh for the optics, 168 bands, k·p interpolation between the k-points): 3.7 min on 4 vCPUs (AMD EPYC)."]}}